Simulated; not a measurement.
{"formula": "ZrNbO4", "space_group": "C2/m", "property": "electric field gradients and quadrupole couplings", "method": {"name": "r²SCAN", "program": "dft", "known_error": "In our tests on 74 crystals, 83 quadrupole couplings of various elements lay typically 10% from the measured ones, and within 25% four times in five, though small ones can be far off."}, "notes": ["The gradients are for atoms at rest. Vzz is the tensor's principal value of largest size. A coupling is the size of eQVzz/h, for the isotope's tabulated quadrupole moment Q (Stone, IAEA, INDC(NDS)-0833, 2021). A site's number counts its element's sites in the structure's order."], "caution": "The crystal's structure or ground state is in some doubt; see the notes after the results.", "structure": {"cell": {"a": 13.451, "b": 3.884, "c": 6.87, "beta": 110.43}, "sites": [["Zr", "4i", 0.1924, 0, 0.2674], ["Nb", "4i", 0.0924, 0, 0.6643], ["O", "4i", 0.0561, 0, 0.334], ["O", "4i", 0.1416, 0, 0.9729], ["O", "4i", 0.2578, 0, 0.6501], ["O", "4i", 0.3732, 0, 0.3351]], "relaxed_in": "r²SCAN", "starting_structure": "a calculated one from the Open Quantum Materials Database"}, "values": {"sites": {"Zr": {"Vzz_1e21_V_per_m2": 3.62, "asymmetry": 0.05, "isotope": "91Zr", "quadrupole_coupling_size_MHz": 15.4, "highest_NQR_line_MHz": 4.62}, "Nb": {"Vzz_1e21_V_per_m2": -9.91, "asymmetry": 0.78, "Vzz_axis": "towards a neighbouring O", "isotope": "93Nb", "quadrupole_coupling_size_MHz": 76.7, "highest_NQR_line_MHz": 12.1}, "O1": {"Vzz_1e21_V_per_m2": -1.31, "asymmetry": 0.31, "isotope": "17O", "quadrupole_coupling_size_MHz": 0.809, "highest_NQR_line_MHz": 0.238}, "O2": {"Vzz_1e21_V_per_m2": -1.38, "asymmetry": 0.03, "isotope": "17O", "quadrupole_coupling_size_MHz": 0.853, "highest_NQR_line_MHz": 0.256}, "O3": {"Vzz_1e21_V_per_m2": -1.72, "asymmetry": 0.65, "isotope": "17O", "quadrupole_coupling_size_MHz": 1.06, "highest_NQR_line_MHz": 0.298}, "O4": {"Vzz_1e21_V_per_m2": -3.17, "asymmetry": 0.72, "isotope": "17O", "quadrupole_coupling_size_MHz": 1.96, "highest_NQR_line_MHz": 0.543}}}, "ground_state": {"method": "r²SCAN", "program": "dft", "energy_above_hull_meV_per_atom": 110, "magnetic_order": "none"}, "notes_on_the_results": {"notes": ["By Löwdin's projections, Nb's d orbitals hold 3.26 electrons, and dxy + dx²−y² − (dxz + dyz)/2 − dz² is −0.34, with z along the axis of Vzz. These counts move charge from anions to cations, so they compare only between sites with like neighbours, and to about 0.03 electron. A positive imbalance makes Vzz more positive, but uneven p orbitals, which aren't counted, often outweigh it.", "The remaining notes are on the crystal's structure and ground state.", "Another structure of this formula, one from the Materials Project in space group C2/c, lies 30 meV per atom below the crystal.", "In r²SCAN, a gap as narrow as this crystal's is often half the real one, or less."]}, "run_times": {"this_property": ["r²SCAN single point with electric field gradients (12 atoms, 240 k-points): 11 s on 4 vCPUs (AMD EPYC).", "r²SCAN single point (12 atoms, 240 k-points): 18 s on 4 vCPUs (AMD EPYC).", "Together these used 1.9 vCPU-minutes."]}}